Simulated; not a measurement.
{"formula": "Bi4Ge3O12", "space_group": "I-43d", "property": "the elastic constants, and the bulk, shear and Young's moduli", "method": {"name": "small strains, starting from the crystal as relaxed in BEEF-vdW", "program": "VASP 6.6.1", "run_in": "BEEF-vdW", "as_run": ["VASP strained the relaxed crystal, in BEEF-vdW."], "in_general": "The cell is strained slightly along each independent direction, its atoms are relaxed, and the elastic constants are read from the stresses, in the ground state's own method and magnetic order. The moduli are Hill's means for a dense polycrystal at 0 K. They say how a perfect crystal gives at first, and nothing of when it yields or breaks. Our DFT code, VASP or ABINIT gives the forces and stresses, and our own scripts fit the constants to them. Outside our DFT code they also relax the atoms, and they correct VASP's stress for its cutoff."}, "notes": ["VASP strained the relaxed crystal, in BEEF-vdW."], "values": {"bulk_modulus_in_GPa": 45, "shear_modulus_in_GPa": 39, "Young's_modulus_in_GPa": 91}, "structure": {"cell": {"a": 10.763}, "sites": [["Bi", "16c", 0.0889, 0.0889, 0.0889], ["Ge", "12a", 0.375, 0, 0.25], ["O", "48e", 0.0399, 0.1238, 0.6807]], "relaxed_in": "BEEF-vdW", "starting_structure": "a measured one from the Crystallography Open Database"}, "notes_on_the_results": {"notes": ["Elastic constants in GPa (atoms relaxed under strains of about 1%): C₁₁ = 99.4, C₁₂ = 18.3, C₄₄ = 37.9.", "A polycrystal, by Hill's mean: bulk modulus 45.4 GPa, shear modulus 39.0 GPa, Young's modulus 90.9 GPa, Poisson's ratio 0.17."]}, "run_times": {"this_calculation": ["The learned potential PET-OMat, finite-difference Hessian to precondition DFT's relaxation, 3 runs (38 atoms): 11 to 14 s each on 4 vCPUs (AMD EPYC), summing to 39 s.", "VASP, BEEF-vdW relaxation in a fixed cell for the elastic constants, 3 runs (38 atoms, 32 k-points): from 13 min (2 steps) to 21 min (3 steps) on 32 vCPUs (AMD EPYC), summing to 47 min.", "Together these used 25 vCPU-hours."]}}